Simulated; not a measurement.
{"fragment": "NH2NH", "formula": "H3N2", "face": "TiN(100)", "about": "Part of a network of reactions for the thermal atomic layer deposition of TiN on itself. The slab was cut from the crystal at rev-vdW-DF2's lattice (a = 4.230 Å), and is 6.4 Å thick, with its lowest 50% of atoms held and N and Ti outermost. In rev-vdW-DF2 it had the lowest surface energy of 6 endings with the film's own formula, of 6 low-index faces that aren't polar, each in its smallest cell. In rev-vdW-DF2's tests of this slab with Cl, CO and an adatom, a finer k-mesh than the energies' moved an energy of adsorption by up to 0.03 eV (1.4%), a wider cell (where the site was the same) by 0.010 eV (0.5%), and more held layers by 0.12 eV (6.2%), where the percentages are of those energies' mean size. Its low work function can bring the program's warning of density in the vacuum, but 7.5 Å more vacuum moved the energies of NH₃, NH₂ and Br by under 0.001 eV (0.1% of their binding). Vibrations are taken on a rigid slab, so by the reduced mass the stretch of a bond to one of its N, other than H's, can be a quarter or more too low.", "method": "Plane-wave PAW DFT. rev-vdW-DF2 made the structures and vibrations, from starts that learned potentials proposed, and r²SCAN+rVV10, optB88-vdW and RPBE are single points on those structures. optB88-vdW is close kin to rev-vdW-DF2, so their agreement shows little, and RPBE has no dispersion, so it binds large fragments too weakly. A star marks what is adsorbed. Each fragment is alone in its cell on a clean face, where a film that grows is crowded and rough. Energies are electronic, with no zero-point energy unless they say so. The slab is Ti48N48, with its lowest 48 atoms held, in a cell of 1.07 nm² by 22.5 Å, with a dipole correction. Its k-mesh is 2×2 shifted for structures and 3×3 for energies, which are extrapolated from a Gaussian smearing of 0.2 eV. Each energy had a search for lower electronic states. rev-vdW-DF2's also tested for a magnet, and the other methods have spin only where it found one. Free molecules and solids were relaxed in rev-vdW-DF2 too, in cells and meshes of their own, and each method has one cutoff for them and the slab. Atoms count as bonded within 1.22 times the sum of their covalent radii plus 0.1 Å, and hollows of different stacking aren't told apart. Wavenumbers are with the slab held still, so by the reduced mass the stretch of a bond to one of its atoms is too low, by up to about half where that atom is much the lighter.", "search": "The learned potential PET-MAD relaxed 40 starts, which were made by docking it at random sites. It then tried 16 changes to the lowest. Another learned potential relaxed 96 more starts. DFT relaxed 3 of the proposed structures.", "known_errors": ["Against 9 binding energies of H, O and small molecules on Ru, Rh and Ir, derived from measurements, the mean absolute error was 0.33 eV (29% of the mean size) in rev-vdW-DF2, 0.49 (43%) in r²SCAN+rVV10, 0.33 (29%) in optB88-vdW and 0.29 (25%) in RPBE. In rev-vdW-DF2, all of them were too strong. RPBE's error is mostly that of NH₃ and two alkanes, which it binds too weakly or not at all. In rev-vdW-DF2, 7 differences between them of over 0.2 eV (0.61 on average) were 25% off, and 100% had the right sign. So rev-vdW-DF2 missed our pass mark (0.2 eV and 25%, with differences under 50% off and 85% right in sign). Trends between faces are barely tested. No measured case had a halogen, a precursor or a large ligand, or was on Mo or a compound.", "A random 75 early fragments were searched again, about three times as hard and from another seed. In rev-vdW-DF2 that found a state over 0.1 eV lower (3% of a mean formation energy) in 6 of them, by at most 0.8 eV. The larger ones among them had had about 50 to 65 starts on PET-MAD, where later ones have 112."], "formation_energy_eV": {"reaction": "2 NH3(g) → NH2NH* + 1.5 H2(g)", "rev-vdW-DF2": 0.95, "r²SCAN+rVV10": 0.93, "optB88-vdW": 0.82, "RPBE": 1.74, "range": "0.92 eV, 83% of their mean size (0.13 eV without RPBE)", "signs": "agree"}, "in_rev-vdW-DF2": {"bonded": "N to 1 Ti (×2)", "bonds_to_the_slab_Å": {"N1–Ti(s)": [2.03], "N3–Ti(s)": [2.35]}, "own_bonds_Å": {"N1–H2": 1.02, "N1–N3": 1.45, "N3–H4": 1.03, "N3–H5": 1.03}, "bader_charge_e": -0.54, "bader_charges_e": {"N1": -0.8, "H2": 0.31, "N3": -0.72, "H4": 0.33, "H5": 0.34}, "work_function_eV": {"clean": 3.17, "with_it": 2.82}, "d_band_centre_of_the_bonded_atoms_when_clean_eV": 0.79, "largest_move_of_a_slab_atom_Å": 0.24, "wavenumbers_cm-1": "123 171 192 239 333 462 503 898 1081 1184 1325 1561 3250 3313 3365", "poses_and_their_eV_above_it_on_the_structures_mesh": [["N to 1 Ti (×2)", 0.0], ["N to 1 Ti", 0.39]], "structure_Å": "N1 0.00 0.00 2.01; H2 -0.19 0.52 2.88; N3 1.24 -0.73 2.13; H4 1.98 -0.14 2.54; H5 1.12 -1.54 2.76; Ti(s) -0.52 0.38 0.09; Ti(s) 1.93 -1.26 -0.05"}, "run_times": ["a search for a fragment's poses with the learned potential PET-MAD (101 atoms): 117 s on 16 vCPUs (AMD EPYC).", "relaxations with a learned potential, and not DFT (101 atoms): 13 s on one shared H100.", "rev-vdW-DF2 relaxation of a slab, 4 runs (96 to 101 atoms): 70 to 340 s each on 16 vCPUs (Intel Xeon).", "rev-vdW-DF2 single point on a slab, with a search for lower electronic states, 3 runs (96 to 101 atoms): 50 to 317 s each on 16 vCPUs (AMD EPYC, Intel Xeon).", "r²SCAN+rVV10 single point on a slab, with a search for lower electronic states, 2 runs (96 to 101 atoms): 131 to 152 s each on 16 vCPUs (AMD EPYC).", "optB88-vdW single point on a slab, with a search for lower electronic states, 2 runs (96 to 101 atoms): 105 to 141 s each on 16 vCPUs (Intel Xeon).", "RPBE single point on a slab, with a search for lower electronic states, 2 runs (96 to 101 atoms): 47 to 57 s each on 16 vCPUs (Intel Xeon).", "rev-vdW-DF2 force constants of an adsorbate by finite differences in the DFT code (101 atoms): 802 s on 16 vCPUs (Intel Xeon)."]}